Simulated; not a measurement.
{"formula": "Li6Sr3Ta2O11", "space_group": "Pmma", "property": "lattice thermal conductivity", "of": {"temperature_K": 300}, "method": {"name": "the phonons' Boltzmann equation with three-phonon, four-phonon and isotope scattering, and wave-like tunnelling between branches, on forces from r²SCAN", "program": "The DFT code, phono3py 4.13 and FourPhonon 1.3, with our own scripts for the force constants", "known_error": "In our test of r²SCAN near 300 K on 7 crystals with such strongly damped phonons, it was typically a factor of 1.4 from the measured value, and mostly too low."}, "notes": ["The conductivity is a mean over directions, for the perfect lattice as it is at 0 K, whether or not that survives to this temperature.", "The force constants were fitted to the forces in 36 randomly displaced supercells, with Born charges found by perturbation theory with r²SCAN.", "The strongest bonds set the cubic forces' share, which says little of a loosely held atom.", "The carriers' medians are weighted by the heat that each mode carries, and that of the free path needn't be the product of the other two. These medians follow whichever modes still carry the heat, so more scattering can raise them.", "Branches are counted from the lowest at each wavevector.", "The phonons' mesh has 105 wavevectors, and a listed mode's share of the heat is that of all its equivalent wavevectors together. The modes nearest Γ also stand for the longer waves that the mesh misses, so their shares, and those of the lowest frequencies, depend on the mesh.", "Tunnelling between branches is in the conductivity, and is left out of the shares of the heat and of the medians.", "An element's sites are numbered in the order in which the structure lists them.", "Wavevectors q are in the reciprocal axes of the conventional cell.", "The values leave out spin–orbit coupling.", "The remaining notes are on the crystal's structure and ground state.", "In a wide-gap oxide of Ti, V, Nb, Ta, Mo or W, the gap in r²SCAN is typically 0 to 15% below the measured edge of absorption, by our tests."], "caution": "Some of these results are doubtful; see the notes after them.", "structure": {"cell": {"a": 10.566, "b": 8.329, "c": 5.816}, "sites": [["Li", "4g", 0, 0.3561, 0], ["Li", "4k", 0.25, 0.1457, 0.15], ["Li", "4k", 0.25, 0.315, 0.7813], ["Sr", "2e", 0.25, 0, 0.6166], ["Sr", "4h", 0, 0.2633, 0.5], ["Ta", "2a", 0, 0, 0], ["Ta", "2f", 0.25, 0.5, 0.2616], ["O", "2f", 0.25, 0.5, 0.9414], ["O", "4i", 0.1071, 0, 0.2813], ["O", "4j", 0.061, 0.5, 0.2511], ["O", "4k", 0.25, 0.3014, 0.4297], ["O", "8l", 0.1105, 0.1739, 0.8684]], "relaxed_in": "r²SCAN", "starting_structure": "a measured one from the Crystallography Open Database"}, "values": {"conductivity_W_per_m_K": 2.4, "conductivity_by_axis_W_per_m_K": {"a": 2.5, "b": 2.6, "c": 2.2}, "isotopically_pure_conductivity_W_per_m_K": 2.5, "conductivity_in_100_nm_grains_W_per_m_K": 2.0, "conductivity_by_axis_within_one_100_nm_grain_W_per_m_K": {"a": 2.2, "b": 2.0, "c": 1.8}, "frequency_below_which_heat_is_carried_in_100_nm_grains_cm-1": {"50%": 61, "90%": 201}, "percent_of_heat_by_the_lowest_three_branches_in_100_nm_grains": 60, "lattice_thermal_diffusivity_mm2_per_s": 0.89, "isochoric_heat_capacity_MJ_per_m3_K": 2.75, "heat_carriers": {"median_free_path_nm": 21, "median_speed_km_per_s": 2.9, "median_lifetime_ps": 6.3, "percent_of_heat_capacity_that_carries_half_the_heat": 0.58}, "frequency_below_which_heat_is_carried_cm-1": {"50%": 55, "90%": 156}, "percent_of_heat_by_frequency_cm-1": {"0 to 50": 45, "50 to 100": 39, "100 to 150": 6, "150 to 200": 3, "200 to 250": 1, "250 to 300": 1, "300 to 350": 1, "over 350": 5}, "percent_of_heat_by_branch": {"1": 21, "2": 28, "3": 18, "4": 5, "5": 7, "6": 3, "7 to 132": 19}, "modes_that_carry_the_most_heat": [{"branch": 3, "at": "q = (0, 1/5, 0)", "equivalent_wavevectors": 2, "frequency_cm-1": 47, "speed_km_per_s": 5.6, "lifetime_ps": 17, "percent_of_heat": 7.0}, {"branch": 2, "at": "q = (0, 1/5, 1/7)", "equivalent_wavevectors": 4, "frequency_cm-1": 39, "speed_km_per_s": 3.2, "lifetime_ps": 18, "percent_of_heat": 4.5}, {"branch": 3, "at": "q = (0, 0, 1/7)", "equivalent_wavevectors": 2, "frequency_cm-1": 47, "speed_km_per_s": 5.3, "lifetime_ps": 10, "percent_of_heat": 4.0}, {"branch": 3, "at": "q = (0, 1/5, 1/7)", "equivalent_wavevectors": 4, "frequency_cm-1": 61, "speed_km_per_s": 4.9, "lifetime_ps": 6.2, "percent_of_heat": 3.5}, {"branch": 2, "at": "q = (1/3, 1/5, 1/7)", "equivalent_wavevectors": 8, "frequency_cm-1": 50, "speed_km_per_s": 2.9, "lifetime_ps": 8.3, "percent_of_heat": 3.3}, {"branch": 2, "at": "q = (1/3, 0, 0)", "equivalent_wavevectors": 2, "frequency_cm-1": 34, "speed_km_per_s": 3.3, "lifetime_ps": 15, "percent_of_heat": 3.2}, {"branch": 2, "at": "q = (1/3, 1/5, 0)", "equivalent_wavevectors": 4, "frequency_cm-1": 44, "speed_km_per_s": 2.9, "lifetime_ps": 12, "percent_of_heat": 3.0}, {"branch": 1, "at": "q = (1/3, 1/5, 1/7)", "equivalent_wavevectors": 8, "frequency_cm-1": 49, "speed_km_per_s": 2.8, "lifetime_ps": 7.7, "percent_of_heat": 2.9}], "heat_capacity_weighted_anharmonic_linewidth_percent_of_frequency": 4.6, "cubic_forces_at_classical_thermal_displacements_percent_of_harmonic": 18, "four_phonon_percent_of_heat_carrying_phonons_scattering": 7, "tunnelling_percent_of_conductivity": 24}, "ground_state": {"method": "r²SCAN", "program": "dft", "energy_above_hull_meV_per_atom": 0, "magnetic_order": "none"}, "notes_on_the_results": {"notes": ["The conductivity would be 6% higher without four-phonon scattering, and unchanged in the relaxation-time approximation.", "Our own correction for the longest sound waves, which phono3py's mesh samples poorly, gives 15% of the conductivity.", "The grains' walls are taken to scatter every phonon. The conductivity in grains includes 0.58 W/(m K) of tunnelling, which was calculated again with the walls' scattering added to the modes' widths. The values by axis within one grain include tunnelling.", "Tunnelling isn't calculated again for the mean values without four-phonon scattering and with one isotope of each element, but is held at 0.58 W/(m K).", "By the fitted force constants, the lowest optical mode at Γ is 63 cm⁻¹, with 37% of its kinetic energy on Sr (36% on Sr2), 31% on O (12% on O1) and 29% on Ta (21% on Ta1); and the lowest mode of the waves that double the cell, at q = (1/2, 0, 0), is 48 cm⁻¹, moving the atoms mostly along c, with 42% of its kinetic energy on Ta (21% on Ta2 and 20% on Ta1), 33% on Sr (27% on Sr2) and 21% on O. A mode can be low because its atoms are heavy, so these shares needn't show which atom is held most loosely.", "At 300 K its phonons are strongly damped. Heat then also shifts their frequencies, which is left out, and can change the value by a third or more.", "A separate calculation of its harmonic spectrum, by frozen waves, found no imaginary mode at its own wavevectors."]}, "run_times": {"this_property": ["Drawing of randomly displaced supercells: 3 s on 4 vCPUs (Intel Xeon).", "r²SCAN single point, 40 runs: from 9 s (132 atoms, 2 k-points) to 73 s (220 atoms, 6 k-points) on 16 vCPUs (AMD EPYC), summing to 18 min.", "r²SCAN DFPT permittivity and Born charges with their ground state (44 atoms, 24 k-points, further k-points of its own for the field's response): 26 s on 16 vCPUs (AMD EPYC).", "phono3py and FourPhonon, phonon Boltzmann transport with three-phonon scattering and randomly sampled four-phonon processes, after a fit of force constants to given forces (44 atoms, 105 three-phonon q-points): 8.0 min on 16 vCPUs (AMD EPYC).", "Together these used 6.9 vCPU-hours."]}}